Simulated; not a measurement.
{"formula": "Sr6Pd5", "space_group": "Immm", "property": "optical response and colour of a metal", "method": {"name": "r²SCAN", "program": "dft", "known_error": "In our tests on 21 metals, its reflectance near 633 nm missed the measured one by 4 percentage points in the median, but by 19 to 28 in copper, TiN and AuAl₂, and in an earlier test by 38 in VN."}, "notes": ["The spectrum is that of independent particles, without local fields or spin–orbit coupling. The free electrons' damping isn't calculated, but taken as 0.1 eV. The transitions between bands are smeared by 0.1 eV, and their lifetimes, which would smooth peaks and dips, are left out.", "A reflectance is a flat surface's at normal incidence, and the colour is that of its mirror reflection in daylight. They and ε are means over polarisations. The film is free-standing and has that mean ε, and the sunlight is AM1.5G. The sphere is far smaller than the wavelength, and a value for a range is a mean over photon energy.", "The lowest plasmon is taken as the first energy at which ε₁ rises through zero with an ε₂ under 2, or under 5 if that zero is sharp. The strongest peak of energy loss can lie far higher. Over 8 eV ε₁ often grazes zero, so the plasmon can be many eV wide, and another zero could have counted. Its energy hasn't been tested against measurement."], "structure": {"cell": {"a": 5.24, "b": 7.458, "c": 15.731}, "sites": [["Sr", "4g", 0, 0.2456, 0], ["Sr", "8l", 0, 0.2521, 0.3316], ["Pd", "2b", 0, 0.5, 0.5], ["Pd", "4i", 0, 0, 0.167], ["Pd", "4j", 0.5, 0, 0.3327]], "relaxed_in": "r²SCAN", "starting_structure": "a calculated one from the Alexandria database"}, "values": {"unscreened_plasma_energy_of_free_electrons_eV": 2.34, "least_unscreened_plasma_energy_over_polarisations_eV": 2.2, "polarisation_of_plasmon_and_onset": "along a", "lowest_plasmon_eV": 9.59, "interband_onset_eV": null, "reflectance_percent": {"450 nm": 47, "550 nm": 56, "633 nm": 58, "650 nm": 59}, "permittivity_at_633_nm": {"ε1": -6.2, "ε2": 13}, "interband_ε2": {"0.5 eV": 53, "0.75 eV": 48, "1 eV": 26, "1.25 eV": 25, "1.5 eV": 23, "2 eV": 12, "3 eV": 5.8, "5 eV": 3.3}, "plasmonic_quality_−ε1/ε2_at_633_nm": 0.49, "colour_CIELAB": {"L*": 80, "a*": 0, "b*": 9, "C*": 9}, "sunlight_absorbed_by_an_opaque_piece_percent": 42, "daylight_through_a_10_nm_film_percent": 40, "width_of_hyperbolic_range_eV": 0.0, "absorption_of_a_small_sphere_in_water_um2_per_um3": {"400 to 700 nm": 33, "700 to 1350 nm": 6.3}, "mean_interband_ε2_from_800_to_2500_nm": 34}, "ground_state": {"method": "r²SCAN", "program": "dft", "energy_above_hull_meV_per_atom": 64, "magnetic_order": "none"}, "notes_on_the_results": {"notes": ["The free electrons' plasma energy is 2.34 eV (2.5 along a, 2.2 along b and 2.3 along c). The plasmon is given for light polarised along a, where the crystal conducts best. That polarisation's ε₁ first rises through zero at 0.38 eV, but with an ε₂ of 45 that is too damped to count as a plasmon. The lowest zero that is sharp, or has little loss, is the plasmon at 9.59 eV.", "Up to 8 eV, the mean ε₂ of the transitions between bands has a local peak of 4.3 at 6.5 eV. For light polarised along a, the ε₂ of the transitions between bands is already over 1 at 0.3 eV, the lowest energy that is looked at, so no onset is given. A clear window, in which it stays under 1 just above the plasmon, is looked for only where the plasmon lies under 5 eV.", "At 633 nm, depending on the polarisation, it reflects 58% along a, 60% along b and 57% along c, a contrast of 2 points by the unrounded values.", "Between 0.5 and 5 eV, a small sphere of it in water absorbs with its most prominent peak at 3.92 eV, where its cross-section for each volume is 80 μm² per μm³ and ε is −1.4 + 3.7i for the polarisation that absorbs most. The sphere's plasmon needs ε₁ near −3.5 and a small ε₂.", "From 1.01 eV to 1.20 eV, ε₁ is negative for one polarisation and positive for another, and that is the widest of several such stretches. But to count as hyperbolic it has to be larger in size than ε₂ in both, and no such range is 0.05 eV wide. Within that stretch it comes nearest at 1.12 eV, where ε is −4.1 + 26i along a, 1.9 + 28i along b and −3.6 + 22i along c."]}, "run_times": {"this_property": ["r²SCAN single point with independent-particle optics (11 atoms, 192 k-points, 96-point k-mesh for the optics, 215 bands, k·p interpolation between the k-points): 3.7 min on 4 vCPUs (AMD EPYC)."]}}